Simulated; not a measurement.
{"material": "amorphous SiO₂/largely crystalline HfO₂ with an oxide layer of 75% Sr and 25% Pr", "family": "dipole layers between amorphous silica and largely crystalline hafnia", "design": {"dopant": "Sr", "codopant": "Pr", "share": 25}, "added_cations_1e14_per_cm2": {"Pr": 1.81, "Sr": 5.44}, "method": "Learned potentials made this structure. NEP89 quenched the two films, and PET-MAD relaxed them, and then, with every mass set to 25 u, melted the middle of the stack at 5000 K, held it at 3200 K for 4.5 ps, cooled it to 1400 K in 9 ps and then to 100 K, and relaxed it. r²SCAN in our DFT code at 500 eV (PAW, Γ point, dipole correction) then relaxed it for up to 12 steps, towards 0.12 eV/Å. Atoms tagged 0 stayed where the potentials put them, and those tagged 2 moved as one body. The undoped stacks' and crystalline oxides' values were calculated beforehand in our DFT code, with the same PAW files. A threshold shift is the vacuum step of a blank, which is the same stack with a layer of HfO₂, less this stack's. The learned potential is poor for open 4f shells, so it melted La in place of Pr, and only the DFT relaxation tells the two apart. There Pr is trivalent, with its 4f electrons held in the core, so their levels are left out of the gap.", "check_against_measurements": "This method missed its check: for six elements, differences between mean shifts were 0.32 V off, where 0.25 was allowed and predicting no change gives 0.44. That supports a large change's direction, and not its size. The other quantities are unchecked. No measured shift was compared for Pr. Measured with Sr alone, in other stacks: the most negative of five caps of unknown dose (Kirsch et al., Applied Physics Letters, 2008), whose shifts were 0.25 to 0.6 V in size (Sivasubramani et al., VLSI Symposium 2007).", "limits": "There is no silicon channel, gate metal or fixed charge, and the layer was put at the interface by hand. The potentials have no explicit long-range electrostatics. PET-MAD's energies favour large dipoles more than r²SCAN's do, so it probably exaggerates differences between layers. The slab's free faces can set its gap. The melt's height is fixed by an assumed volume for each oxide, which the added thickness mostly repeats.", "note": "This is one small glass. Its step scatters from glass to glass by 0.6 to 1.2 V, depending on the layer, so only the mean of many is a prediction. A state's shares are as our DFT code divides it among the atoms, and another division would give other shares.", "caution": "Some of these results are doubtful; see the notes after them.", "zero_of_the_shifts": "The blank only adds HfO₂ to HfO₂, which should shift nothing, yet its vacuum step lies 0.26 ± 0.05 V from that of the stack with no layer, for an unknown cause. So the zero of these shifts is unsure by about that much, and those from the blank were mostly more negative than the measured ones.", "threshold_shift_of_all_cells_V": {"mean": -0.888, "standard_error": 0.077, "cells": 127, "mean_from_the_stack_with_no_layer": -0.621}, "r2SCAN": {"vacuum_step_hafnia_less_silica_eV": -0.439, "slab_gap_eV": 4.142, "highest_filled_state_shares": {"Si": 0.01, "O": 0.93, "Hf": 0.0, "Sr": 0.02, "Pr": 0.03}, "lowest_empty_state_shares": {"Si": 0.0, "O": 0.47, "Hf": 0.49, "Sr": 0.01, "Pr": 0.02}, "threshold_shift_V": 0.043, "largest_force_left_eV_per_angstrom": 0.116, "dopants": {"Pr": {"effective_coordination_number": 3.92, "oxygen_bond_angstrom": 2.304, "share_of_its_oxygens_on_Si": 0.67, "share_of_its_oxygens_on_Hf": 0.22}, "Sr": {"effective_coordination_number": 5.76, "oxygen_bond_angstrom": 2.518, "share_of_its_oxygens_on_Si": 0.71, "share_of_its_oxygens_on_Hf": 0.46}}, "Si_O_Si_bridges": 39, "oxygens_on_one_Si": 18, "O_O_bonds": 0}, "structure_from_the_learned_potentials": {"cell_angstrom": [10.5, 10.5, 30.0], "elements": "Si O O Si Si Si Si O O Si Si O Si O O O O O O Si O O Si O O O O Si O Si O Si O O O O O O Si O O O Si O Si O Si Si O Si O Si Si O O Si O O O O O O O Si O Si O O O O O O O O O O Hf O O O O O O Hf Hf O Hf Hf Hf Hf O Hf O O Hf Hf Hf O O O O O O Hf Hf O O O O O O O Hf O O Hf O O O O O Hf O Hf O O O O O O O Hf O Hf O Hf Hf O O O Hf O Hf Hf O Sr Sr Pr Sr Sr O Pr O Sr O O Sr O O O O", "tags": "11100111110010101000110110011010100010101011100001110010100110110111010111121121121111111211121121112122112111212211122121112212122112112111221111111111111111111", "positions_angstrom": [[9.365, 0.464, 13.426], [3.565, 3.699, 10.926], [4.76, 6.437, 10.711], [3.596, 3.694, 6.587], [5.059, 10.08, 8.407], [7.726, 2.75, 12.239], [4.75, 8.368, 16.943], [10.112, 0.822, 14.846], [0.475, 4.484, 11.488], [3.32, 6.624, 11.465], [6.963, 6.134, 8.174], [6.933, 4.547, 8.465], [0.233, 9.78, 10.879], [4.485, 0.013, 5.196], [9.057, 1.975, 12.81], [4.47, 0.942, 7.71], [4.342, 9.841, 9.822], [0.477, 1.61, 7.854], [4.698, 9.013, 7.259], [1.615, 8.083, 7.046], [5.482, 5.847, 18.365], [10.309, 5.83, 9.32], [4.222, 6.594, 6.54], [3.247, 8.024, 12.173], [7.908, 3.489, 10.777], [10.227, 4.294, 7.196], [6.672, 10.283, 8.573], [6.535, 5.092, 13.279], [3.243, 5.506, 12.726], [5.058, 1.201, 6.193], [0.141, 4.079, 14.81], [3.952, 9.093, 5.795], [9.92, 10.482, 9.672], [4.401, 7.62, 5.259], [2.312, 8.982, 5.836], [0.42, 6.954, 6.973], [1.794, 10.027, 10.539], [8.428, 6.353, 7.472], [4.07, 2.937, 9.554], [5.656, 6.439, 7.282], [10.401, 8.291, 11.27], [4.059, 3.789, 8.134], [3.22, 0.267, 10.615], [3.126, 1.624, 9.709], [7.12, 3.212, 9.361], [4.502, 2.638, 5.743], [7.608, 0.792, 7.674], [0.862, 3.185, 7.671], [8.03, 2.126, 8.546], [6.199, 7.118, 10.969], [8.169, 9.946, 13.587], [1.047, 5.018, 10.104], [9.959, 5.845, 7.712], [2.048, 3.235, 6.571], [6.352, 8.602, 11.454], [10.395, 0.1, 8.107], [7.044, 6.914, 9.592], [1.39, 3.783, 9.098], [3.802, 5.15, 5.938], [6.948, 6.216, 12.165], [6.065, 5.69, 14.666], [8.996, 0.065, 7.245], [9.94, 4.001, 17.905], [3.876, 4.005, 12.485], [0.916, 9.347, 7.846], [10.167, 5.555, 15.252], [5.658, 2.607, 9.712], [5.464, 4.127, 12.586], [6.688, 1.162, 6.358], [2.194, 6.15, 10.372], [2.917, 7.122, 7.454], [7.8, 4.038, 13.322], [9.959, 8.622, 17.499], [1.456, 3.56, 20.099], [9.31, 10.048, 20.098], [6.772, 0.303, 24.804], [5.035, 3.837, 18.661], [0.887, 8.36, 20.508], [8.702, 6.079, 23.164], [7.994, 6.389, 18.552], [3.449, 7.511, 16.4], [9.966, 4.039, 22.422], [1.272, 9.273, 15.524], [6.692, 5.631, 16.653], [0.392, 0.138, 16.701], [6.513, 8.35, 20.75], [2.5, 2.047, 18.919], [5.172, 6.665, 20.181], [0.223, 2.388, 21.432], [5.3, 5.879, 23.673], [9.061, 7.592, 21.003], [5.719, 2.405, 21.65], [3.8, 10.212, 20.69], [3.612, 9.471, 23.632], [5.701, 9.978, 19.968], [10.366, 5.989, 21.876], [7.638, 7.657, 22.457], [1.505, 0.981, 20.487], [2.752, 3.954, 17.983], [1.532, 1.601, 17.229], [6.684, 4.881, 24.647], [4.872, 9.824, 16.263], [0.404, 7.58, 22.927], [5.532, 9.922, 23.613], [2.549, 8.699, 19.693], [3.631, 7.604, 21.206], [7.446, 2.746, 22.714], [6.198, 6.157, 21.867], [6.604, 1.402, 15.32], [10.145, 5.496, 19.948], [2.024, 2.542, 22.548], [7.232, 3.816, 17.723], [2.776, 0.614, 22.376], [6.098, 7.95, 23.784], [1.988, 6.9, 18.677], [8.72, 8.202, 19.035], [3.999, 2.569, 20.515], [6.417, 0.335, 21.996], [4.658, 4.166, 22.65], [7.295, 9.603, 18.543], [3.545, 6.611, 24.175], [2.97, 4.127, 21.629], [4.337, 1.864, 18.095], [8.365, 0.964, 19.156], [8.58, 9.337, 23.075], [9.924, 0.871, 22.519], [1.881, 9.587, 18.038], [8.937, 2.466, 24.753], [4.622, 8.495, 18.679], [1.873, 5.705, 22.141], [4.492, 1.357, 23.2], [8.428, 4.428, 19.202], [3.952, 5.092, 20.128], [8.214, 0.995, 23.634], [6.471, 1.32, 19.761], [10.23, 9.348, 21.856], [8.338, 4.122, 23.848], [5.1, 4.111, 16.539], [9.157, 2.566, 20.078], [6.506, 3.872, 20.211], [2.495, 7.738, 22.931], [1.491, 9.669, 22.68], [1.466, 7.862, 16.932], [1.061, 4.971, 18.521], [6.575, 1.676, 12.216], [3.214, 5.132, 15.452], [8.655, 2.883, 15.786], [5.737, 10.222, 12.762], [0.965, 2.741, 13.002], [7.449, 9.753, 15.993], [3.656, 0.542, 12.126], [4.588, 1.754, 15.781], [8.619, 5.532, 15.826], [9.378, 6.271, 11.832], [0.085, 0.092, 12.359], [9.083, 0.897, 17.331], [1.315, 8.494, 13.314], [0.8, 5.952, 16.504], [10.406, 6.674, 14.119], [3.305, 3.154, 13.73], [6.159, 7.628, 16.576]]}, "structure_after_r2SCAN": {"cell_angstrom": [10.5, 10.5, 30.0], "elements": "Si O O Si Si Si Si O O Si Si O Si O O O O O O Si O O Si O O O O Si O Si O Si O O O O O O Si O O O Si O Si O Si Si O Si O Si Si O O Si O O O O O O O Si O Si O O O O O O O O O O Hf O O O O O O Hf Hf O Hf Hf Hf Hf O Hf O O Hf Hf Hf O O O O O O Hf Hf O O O O O O O Hf O O Hf O O O O O Hf O Hf O O O O O O O Hf O Hf O Hf Hf O O O Hf O Hf Hf O Sr Sr Pr Sr Sr O Pr O Sr O O Sr O O O O", "tags": "11100111110010101000110110011010100010101011100001110010100110110111010111121121121111111211121121112122112111212211122121112212122112112111221111111111111111111", "positions_angstrom": [[9.393, 0.615, 13.364], [3.584, 3.739, 10.897], [4.806, 6.512, 10.643], [3.596, 3.694, 6.587], [5.059, 10.08, 8.407], [7.74, 2.867, 12.192], [4.712, 8.616, 16.754], [10.14, 1.057, 14.755], [0.523, 4.573, 11.483], [3.353, 6.682, 11.367], [6.963, 6.134, 8.174], [6.933, 4.547, 8.465], [0.24, 9.859, 10.867], [4.485, 0.013, 5.196], [9.082, 2.107, 12.726], [4.47, 0.942, 7.71], [4.316, 9.828, 9.798], [0.477, 1.61, 7.854], [4.698, 9.013, 7.259], [1.615, 8.083, 7.046], [5.451, 6.078, 18.204], [10.324, 5.85, 9.31], [4.222, 6.594, 6.54], [3.278, 8.086, 12.053], [7.937, 3.579, 10.729], [10.227, 4.294, 7.196], [6.672, 10.283, 8.573], [6.555, 5.229, 13.193], [3.259, 5.585, 12.652], [5.058, 1.201, 6.193], [0.15, 4.282, 14.715], [3.952, 9.093, 5.795], [9.911, 10.524, 9.662], [4.401, 7.62, 5.259], [2.312, 8.982, 5.836], [0.42, 6.954, 6.973], [1.8, 10.09, 10.541], [8.428, 6.353, 7.472], [4.093, 2.942, 9.547], [5.656, 6.439, 7.282], [10.43, 8.372, 11.261], [4.059, 3.789, 8.134], [3.252, 0.274, 10.626], [3.157, 1.636, 9.728], [7.132, 3.223, 9.349], [4.502, 2.638, 5.743], [7.608, 0.792, 7.674], [0.862, 3.185, 7.671], [8.03, 2.126, 8.546], [6.223, 7.242, 10.913], [8.218, 10.075, 13.547], [1.076, 5.049, 10.074], [9.959, 5.845, 7.712], [2.048, 3.235, 6.571], [6.362, 8.731, 11.376], [10.395, 0.1, 8.107], [7.069, 6.978, 9.547], [1.39, 3.783, 9.098], [3.802, 5.15, 5.938], [6.988, 6.351, 12.1], [6.051, 5.86, 14.55], [8.996, 0.065, 7.245], [9.95, 4.23, 17.776], [3.914, 4.095, 12.435], [0.916, 9.347, 7.846], [10.176, 5.757, 15.156], [5.675, 2.611, 9.698], [5.496, 4.255, 12.497], [6.688, 1.162, 6.358], [2.246, 6.168, 10.276], [2.917, 7.122, 7.454], [7.808, 4.163, 13.268], [9.928, 8.846, 17.369], [1.443, 3.804, 19.964], [9.28, 10.293, 19.969], [6.753, 0.545, 24.65], [5.047, 4.067, 18.532], [0.832, 8.61, 20.326], [8.683, 6.322, 23.01], [7.961, 6.641, 18.404], [3.407, 7.76, 16.221], [9.947, 4.281, 22.268], [1.227, 9.494, 15.4], [6.689, 5.87, 16.52], [0.4, 0.37, 16.594], [6.47, 8.602, 20.604], [2.509, 2.293, 18.772], [5.154, 6.91, 20.023], [0.207, 2.635, 21.283], [5.281, 6.122, 23.519], [9.034, 7.825, 20.864], [5.7, 2.653, 21.51], [3.769, 10.458, 20.525], [3.594, 9.713, 23.478], [5.67, 10.227, 19.804], [10.349, 6.235, 21.731], [7.62, 7.9, 22.303], [1.484, 1.23, 20.332], [2.756, 4.189, 17.854], [1.558, 1.83, 17.08], [6.665, 5.123, 24.493], [4.835, 10.062, 16.045], [0.385, 7.822, 22.774], [5.513, 10.164, 23.459], [2.512, 8.944, 19.543], [3.604, 7.855, 21.05], [7.427, 2.988, 22.56], [6.168, 6.402, 21.709], [6.672, 1.557, 15.137], [10.136, 5.77, 19.788], [2.005, 2.785, 22.394], [7.238, 4.065, 17.579], [2.757, 0.856, 22.222], [6.079, 8.192, 23.63], [1.996, 7.147, 18.533], [8.714, 8.437, 18.91], [3.996, 2.825, 20.357], [6.399, 0.577, 21.842], [4.639, 4.408, 22.496], [7.284, 9.843, 18.417], [3.527, 6.853, 24.021], [2.952, 4.375, 21.478], [4.343, 2.074, 17.96], [8.34, 1.201, 19.031], [8.562, 9.579, 22.921], [9.906, 1.113, 22.365], [1.848, 9.818, 17.891], [8.918, 2.709, 24.599], [4.595, 8.762, 18.482], [1.854, 5.948, 21.987], [4.474, 1.599, 23.046], [8.44, 4.669, 19.048], [3.947, 5.341, 19.993], [8.195, 1.237, 23.48], [6.449, 1.572, 19.624], [10.212, 9.595, 21.717], [8.32, 4.364, 23.694], [5.095, 4.299, 16.41], [9.139, 2.804, 19.933], [6.509, 4.132, 20.071], [2.477, 7.98, 22.777], [1.472, 9.912, 22.526], [1.421, 8.085, 16.789], [1.065, 5.214, 18.393], [6.59, 1.801, 12.146], [3.207, 5.343, 15.363], [8.66, 3.09, 15.668], [5.838, 10.34, 12.786], [0.99, 2.856, 12.999], [7.492, 9.963, 15.926], [3.707, 0.547, 12.133], [4.627, 1.997, 15.658], [8.621, 5.751, 15.696], [9.419, 6.36, 11.793], [0.102, 0.203, 12.316], [9.089, 1.127, 17.226], [1.417, 8.644, 13.233], [0.787, 6.159, 16.409], [10.453, 6.877, 14.039], [3.373, 3.253, 13.71], [6.119, 7.866, 16.395]]}, "notes_on_the_results": {"known_limit": "Where our DFT code holds a lanthanide's 4f shell in the core, it uses pslibrary's PAW files with an added f projector. That projector was set by agreement with VASP, so a repeat in VASP isn't wholly independent. "}, "run_times": ["melt and quench of 2 cells with the learned potential PET-MAD, 64 runs (161 atoms): 2,069 to 5,123 s each on 4 vCPUs (AMD EPYC, Intel Xeon).", "r²SCAN relaxation in our DFT code, 127 runs (161 atoms): 134 to 1,292 s each on 16 vCPUs (AMD EPYC, Intel Xeon).", "HSE06 single point in our DFT code, 4 runs (161 atoms): 418 to 782 s each on 16 vCPUs (AMD EPYC, Intel Xeon)."]}